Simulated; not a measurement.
{"formula": "RbPdAuCl6", "space_group": "Cm", "property": "relaxed structure and formation energy", "method": {"name": "r²SCAN+rVV10", "program": "dft"}, "notes": ["The values with spin–orbit coupling rest on a further run, with no atom moved. All the others leave it out.", "The hull is built from a list of measured and predicted phases of these elements, in the same method. Most of those were relaxed by a learned potential and then loosely by DFT, which in a few left the potential's cell as it was.", "In our tests the cohesive energies of 22 transition metals missed by 0.4 eV per atom on average, and a compound carries its elements' errors in proportion.", "A label such as Cl1 counts that element's sites, in the structure's order.", "The formation energy is relative to bcc Rb, fcc Pd (ferromagnetic in r²SCAN+rVV10, unlike the real metal; the moments lower that metal by about 10 meV per Pd atom), fcc Au and Cl₂ molecules.", "Our list of phases has no other structure of this formula, so none was compared."], "caution": "Some of these results are doubtful; see the notes after them.", "structure": {"cell": {"a": 11.711, "b": 4.114, "c": 10.724, "beta": 109.65}, "sites": [["Rb", "2a", 0, 0, 0], ["Pd", "2a", 0.4827, 0, 0.321], ["Au", "2a", 0.4971, 0, 0.6462], ["Cl", "2a", 0.3362, 0, 0.1168], ["Cl", "2a", 0.3457, 0, 0.4397], ["Cl", "2a", 0.3563, 0, 0.7504], ["Cl", "2a", 0.6314, 0, 0.2306], ["Cl", "2a", 0.6326, 0, 0.5307], ["Cl", "2a", 0.6492, 0, 0.8481]], "relaxed_in": "r²SCAN+rVV10", "before_relaxation": {"source": "a calculated one from the Alexandria database", "space_group": "P1", "cell": {"a": 5.384, "b": 6.238, "c": 9.903, "alpha": 80.84, "beta": 79.27, "gamma": 74.15}, "sites": [["Rb", "1a", 0, 0, 0], ["Pd", "1a", 0.5706, 0.6481, 0.3036], ["Au", "1a", 0.4852, 0.382, 0.6363], ["Cl", "1a", 0.2141, 0.4798, 0.8383], ["Cl", "1a", 0.3467, 0.7444, 0.5224], ["Cl", "1a", 0.408, 0.0048, 0.2063], ["Cl", "1a", 0.6345, 0.0242, 0.7422], ["Cl", "1a", 0.7486, 0.2951, 0.4231], ["Cl", "1a", 0.7647, 0.5374, 0.0919]]}}, "values": {"formation_energy_eV_per_atom": -0.958, "energy_above_hull_meV_per_atom": 69, "cohesive_energy_eV_per_atom": 2.84, "band_gap_eV": 0.79, "gap_is_direct": true, "least_direct_gap_eV": 0.79, "density_g_per_cm3": 4.11, "volume_Å3_per_atom": 27.03, "magnetic_order": "none", "formation_energy_with_spin_orbit_eV_per_atom": -0.964, "band_gap_with_spin_orbit_eV": 0.8, "least_direct_gap_with_spin_orbit_eV": 0.8, "dimensions_of_bonding": 3, "is_polar": true, "nearest_neighbours_Å": {"Pd–Cl": 2.26, "Au–Cl": 2.28, "Rb–Cl": 3.19}, "neighbours": {"Rb": "10 Cl at 3.19 to 3.88 Å", "Pd": "4 Cl at 2.26 to 2.36 Å [PdCl₄ square, angles 85 to 95°]", "Au": "4 Cl (1 at 2.28, 1 at 2.30 and 2 at 2.32 Å) [AuCl₄ square, angles 86 to 93°]", "Cl1": "1 Pd at 2.28 Å and 3 Rb (2 at 3.33 and 1 at 3.71 Å)", "Cl2 and Cl5": "1 Au at 2.32 Å and 1 Pd at 2.34 to 2.36 Å (Au–Cl–Pd 94 to 95°)", "Cl3": "1 Au at 2.28 Å and 2 Rb at 3.35 Å", "Cl4": "1 Pd at 2.26 Å and 2 Rb at 3.19 Å", "Cl6": "1 Au at 2.30 Å and 3 Rb (2 at 3.44 and 1 at 3.88 Å)"}, "shortest_distances_of_other_pairs_Å": {"Pd–Au": 3.43}, "lowest_mixture_of_other_formulas": [{"formula": "RbAuCl4", "space_group": "C2/c", "share_of_atoms": 0.667, "formation_energy_eV_per_atom": -1.184, "structure_is_from": "the Materials Project"}, {"formula": "PdCl2", "space_group": "P2_1/c", "share_of_atoms": 0.333, "formation_energy_eV_per_atom": -0.712, "structure_is_from": "the Materials Project"}], "energy_above_that_mixture_meV_per_atom": 69}, "notes_on_the_results": {"notes": ["DFT reaches this structure both by itself and after a learned potential has taken the relaxation's first steps. No distortion of lower symmetry was looked for, except any that an order of spins or orbitals brings, so the crystal may be unstable against one.", "The crystal's relaxation began in space group P1 with 9 atoms in the primitive cell, and ended within 0.03 Å of the higher symmetry of space group Cm.", "Through its 4 Cl, Pd shares an edge with 1 Au. Through its 4 Cl, Au shares an edge with 1 Pd. That count leaves out Rb.", "No moments survive from a start with parallel spins.", "The band gap is direct, at the zone-boundary point k = (1, 0, 0). Here k is in the reciprocal axes of the conventional cell.", "In our tests on compounds of Rh, Ir, Pd, Pt or Au with oxygen or a halogen, so narrow a gap in r²SCAN+rVV10 was typically 45 to 65% narrower than HSE06's, which may itself be too wide."], "on_the_method": {"known_error": "On compounds with a large volume per atom in our tests, it missed measured formation enthalpies by 0.06 eV per atom and volumes by 1.7% on average. Its competing phases and elements may have used any of our builds. Put on one zero, their energies agreed within 0.13 meV per atom in nine of ten, but about one magnetic run in fifty ended in another state."}}, "run_times": {"relaxation_and_ground_state": ["The learned potential PET-MAD, first guess at the structure, which DFT may not use (9 atoms): 16 s on 4 vCPUs (AMD EPYC).", "r²SCAN+rVV10 single point, 3 runs (9 atoms): from 6 s (48 k-points) to 41 s (32 k-points, spin-polarised) on 4 vCPUs, summing to 85 s.", "r²SCAN+rVV10 single point, 3 runs (9 atoms, 192 k-points): 9 to 16 s each on 16 vCPUs (Intel Xeon), summing to 35 s.", "r²SCAN+rVV10 relaxation, 6 runs (9 atoms): from 10 s (40 k-points, 5 steps) to 34 s (96 k-points, 10 steps) on 16 vCPUs (Intel Xeon), summing to 1.7 min.", "r²SCAN+rVV10 single point with band energies, 3 runs (9 atoms, 112 k-points): from 10 s (bands at 30 k-points) to 41 s (bands at 48 k-points) on 16 vCPUs (Intel Xeon), summing to 74 s.", "r²SCAN+rVV10+SOC single point with band energies (9 atoms, 48 k-points, bands at 14 k-points): 23 s on 16 vCPUs (Intel Xeon).", "Together these used 69 vCPU-minutes."]}}